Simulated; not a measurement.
{"formula": "BaGdAgSeS2", "space_group": "Cmcm", "property": "relaxed structure and formation energy", "method": {"name": "r²SCAN+rVV10", "program": "dft"}, "notes": ["A learned potential took the relaxation's first steps, and DFT finished it. No distortion of lower symmetry was looked for, except any that an order of spins or orbitals brings, so the crystal may be unstable against one.", "The hull is built from a list of measured and predicted phases of these elements, in the same method. Most of those were relaxed by a learned potential and then loosely by DFT, which in a few left the potential's cell as it was.", "In our tests the cohesive energies of 22 transition metals missed by 0.4 eV per atom on average, and a compound carries its elements' errors in proportion.", "Our list of phases has no other structure of this formula, so none was compared.", "Its gap is called direct or indirect in the zone of the magnetic cell, which is twice as large as the crystal's primitive cell and folds its bands.", "The gap in r²SCAN+rVV10 is typically 20 to 30% too narrow, by our tests.", "r²SCAN+rVV10 can choose the wrong magnetic order, or give one to a crystal that really has none."], "structure": {"cell": {"a": 4.16, "b": 13.892, "c": 10.605}, "sites": [["Ag", "4c", 0, 0.4692, 0.25], ["Ba", "4c", 0, 0.7577, 0.25], ["Gd", "4a", 0, 0, 0], ["Se", "4c", 0, 0.0845, 0.25], ["S", "8f", 0, 0.3682, 0.0548]], "relaxed_in": "r²SCAN+rVV10", "before_relaxation": {"source": "a calculated one from the Open Quantum Materials Database", "space_group": "Cmcm", "cell": {"a": 4.18, "b": 14.18, "c": 10.717}, "sites": [["Ag", "4c", 0, 0.4714, 0.25], ["Ba", "4c", 0, 0.7602, 0.25], ["Gd", "4a", 0, 0, 0], ["Se", "4c", 0, 0.0866, 0.25], ["S", "8f", 0, 0.3708, 0.0561]]}}, "values": {"formation_energy_eV_per_atom": -1.846, "energy_above_hull_meV_per_atom": 27, "cohesive_energy_eV_per_atom": 4.94, "band_gap_eV": 1.85, "gap_is_direct": false, "least_direct_gap_eV": 2.02, "density_g_per_cm3": 5.91, "volume_Å3_per_atom": 25.54, "magnetic_order": "antiferromagnetic", "kind_of_order_is_decided_in_this_method": true, "net_moment_μB_per_formula_unit": 0.0, "dimensions_of_bonding": 3, "is_polar": false, "nearest_neighbours_Å": {"Ag–S": 2.5, "Ag–Se": 2.63, "Gd–S": 2.83, "Ba–Se": 3.18}, "neighbours": {"Ag": "2 S at 2.50 Å, 2 Se at 2.63 Å and 4 Gd at 3.40 Å [AgS₂Se₂ tetrahedron, angles 105 to 112°]", "Ba": "2 Se at 3.18 Å, 6 S (4 at 3.31 and 2 at 3.68 Å) and 2 Ag at 3.60 Å", "Gd": "4 S at 2.83 Å, 2 Se at 2.90 Å and 4 Ag at 3.40 Å [GdS₄Se₂ octahedron, angles 85 to 95°]", "Se": "2 Ag at 2.63 Å (105° apart), 2 Gd at 2.90 Å and 2 Ba at 3.18 Å", "S": "1 Ag at 2.50 Å, 2 Gd at 2.83 Å and 3 Ba (2 at 3.31 and 1 at 3.68 Å)"}, "lowest_mixture_of_other_formulas": [{"formula": "BaGdAgS3", "space_group": "Cmcm", "share_of_atoms": 0.667, "formation_energy_eV_per_atom": -1.908, "structure_is_from": "Alexandria"}, {"formula": "BaGdAgSe3", "space_group": "Cmcm", "share_of_atoms": 0.333, "formation_energy_eV_per_atom": -1.803, "structure_is_by_analogy": true}], "energy_above_that_mixture_meV_per_atom": 27}, "notes_on_the_results": {"notes": ["The lowest orders that were compared lie within 1 meV per magnetic atom of each other, so in this method the crystal would order only below about 10 K, if at all, unless other pairs of spins couple more strongly.", "Through its 2 Se and 2 S, Ag shares edges with 3 Ba and 4 Gd, and corners with 2 Ag (Ag–Se–Ag 105°) and 4 Ba. Through its 2 Se and 6 S, Ba shares faces with 2 Ba, edges with 3 Ag, 4 Ba and 6 Gd, and corners with 4 Ag and 4 Gd. Through its 2 Se and 4 S, Gd shares edges with 4 Ag, 6 Ba and 2 Gd, and corners with 4 Ba and 2 Gd (Gd–Se–Gd 132°).", "The formation energy is relative to fcc Ag, bcc Ba, ferromagnetic hcp Gd, trigonal Se and orthorhombic S₈."], "on_the_method": {"known_error": "On compounds with a large volume per atom in our tests, it missed measured formation enthalpies by 0.06 eV per atom and volumes by 1.7% on average. Its competing phases and elements may have used any of our builds. Put on one zero, their energies agreed within 0.13 meV per atom in nine of ten, but about one magnetic run in fifty ended in another state."}}, "run_times": {"relaxation_and_ground_state": ["The learned potential PET-OMat, first guess at the structure, which DFT may not use (12 atoms): 15 s on 4 vCPUs (AMD EPYC).", "r²SCAN+rVV10 single point, 10 runs (spin-polarised): from 14 s (12 atoms, 24 k-points, light settings) to 47 s (24 atoms, 12 k-points, light settings) on 4 vCPUs (Intel Xeon), summing to 4.5 min.", "r²SCAN+rVV10 single point, 5 runs (spin-polarised): from 11 s (24 atoms, 12 k-points, light settings) to 25 s (24 atoms, 72 k-points) on 16 vCPUs, summing to 81 s.", "r²SCAN+rVV10 relaxation (12 atoms, 48 k-points, spin-polarised, 6 steps): 22 s on 16 vCPUs (Intel Xeon).", "r²SCAN+rVV10 single point with band energies, 2 runs (24 atoms, 72 k-points, spin-polarised): 82 s (bands at 30 k-points) and 91 s (bands at 68 k-points) on 16 vCPUs (Intel Xeon).", "Together these used 93 vCPU-minutes."]}}